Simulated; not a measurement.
{"formula": "LaMg2Ag2Sn2", "space_group": "R-3m", "property": "relaxed structure and formation energy", "method": {"name": "r²SCAN", "program": "dft", "known_error": "On alloys and other crystals with few anions or none in our tests, it missed measured formation enthalpies by 0.05 eV per atom and volumes by 1.5% on average. Its competing phases and elements may have used any of our builds. Put on one zero, their energies agreed within 0.13 meV per atom in nine of ten, but about one magnetic run in fifty ended in another state."}, "notes": ["A learned potential took the relaxation's first steps, and DFT finished it. No distortion of lower symmetry was looked for, except any that an order of spins or orbitals brings, so the crystal may be unstable against one.", "The values with spin–orbit coupling rest on a further run, with no atom moved. All the others leave it out.", "The hull is built from a list of measured and predicted phases of these elements, in the same method. Most of those were relaxed by a learned potential and then loosely by DFT, which in a few left the potential's cell as it was.", "In our tests the cohesive energies of 22 transition metals missed by 0.4 eV per atom on average, and a compound carries its elements' errors in proportion.", "The states at the Fermi level are averaged over about 0.1 eV.", "The formation energy is relative to double hcp La, hcp Mg, fcc Ag and grey Sn.", "Our list of phases has no other structure of this formula, so none was compared.", "r²SCAN puts grey tin, the reference for Sn, about 0.1 eV per atom too far below white tin, the metal (against the real difference in Mehl et al., arXiv:2010.07168). So a metal's formation energy can be about 0.1 eV too high for each Sn atom, as our fit to measured intermetallics also finds, with a wide scatter. That changes its energy above the hull only where elemental Sn is a competing phase."], "values": {"formation_energy_eV_per_atom": -0.439, "energy_above_hull_meV_per_atom": 14, "cohesive_energy_eV_per_atom": 3.24, "band_gap_eV": 0.0, "states_at_fermi_level_per_eV_per_atom": 0.29, "unenhanced_sommerfeld_coefficient_mJ_per_K2_per_mol_of_atoms": 0.68, "density_g_per_cm3": 6.54, "volume_Å3_per_atom": 23.23, "magnetic_order": "none", "formation_energy_with_spin_orbit_eV_per_atom": -0.441, "band_gap_with_spin_orbit_eV": 0.0, "states_at_fermi_level_with_spin_orbit_per_eV_per_atom": 0.29, "dimensions_of_bonding": 3, "is_polar": false, "nearest_neighbours_Å": {"Mg–Ag": 2.81, "Ag–Sn": 2.84, "La–Sn": 3.31}, "neighbours": {"La": "6 Sn at 3.31 Å and 2 Mg at 3.59 Å", "Mg": "3 Ag at 2.81 Å, 3 Mg at 3.05 Å, 4 Sn (1 at 3.09 and 3 at 3.17 Å) and 1 La at 3.59 Å [3 more Ag at 3.49 Å]", "Ag": "3 Mg at 2.81 Å, 3 Sn at 2.84 Å and 1 Ag at 2.99 Å", "Sn": "3 Ag at 2.84 Å, 4 Mg (1 at 3.09 and 3 at 3.17 Å) and 3 La at 3.31 Å"}, "shortest_distances_of_other_pairs_Å": {"La–Ag": 3.89}, "lowest_mixture_of_other_formulas": [{"formula": "La3Ag4Sn4", "space_group": "Immm", "share_of_atoms": 0.524, "formation_energy_eV_per_atom": -0.645, "structure_is_from": "the Materials Project"}, {"formula": "Mg2Sn", "space_group": "Fm-3m", "share_of_atoms": 0.286, "formation_energy_eV_per_atom": -0.26, "structure_is_from": "the Materials Project"}, {"formula": "MgAg", "space_group": "Pm-3m", "share_of_atoms": 0.191, "formation_energy_eV_per_atom": -0.211, "structure_is_from": "the Materials Project"}], "energy_above_that_mixture_meV_per_atom": 14}, "structure": {"cell": {"a": 4.671, "c": 25.812}, "sites": [["La", "3a", 0, 0, 0], ["Mg", "6c", 0, 0, 0.139], ["Ag", "6c", 0, 0, 0.4421], ["Sn", "6c", 0, 0, 0.2589]], "relaxed_in": "r²SCAN", "before_relaxation": {"source": "a calculated one from the Alexandria database", "space_group": "R-3m", "cell": {"a": 4.702, "c": 25.756}, "sites": [["La", "3a", 0, 0, 0], ["Mg", "6c", 0, 0, 0.1387], ["Ag", "6c", 0, 0, 0.4411], ["Sn", "6c", 0, 0, 0.2605]]}}, "notes_on_the_results": {"notes": ["No lower state came from starting with parallel or opposed spins."]}, "run_times": {"relaxation_and_ground_state": ["The learned potential PET-MAD, first guess at the structure, which DFT may not use (7 atoms): 11 s on 4 vCPUs (AMD EPYC).", "r²SCAN single point, 8 runs: from 9 s (7 atoms, 242 k-points, light settings) to 22 s (14 atoms, 121 k-points, spin-polarised, light settings) on 4 vCPUs (AMD EPYC), summing to 1.9 min.", "r²SCAN single point, 2 runs (14 atoms, 128 k-points, spin-polarised, light settings): 13 to 14 s each on 16 vCPUs (AMD EPYC).", "r²SCAN relaxation (7 atoms, 256 k-points, 5 steps): 20 s on 4 vCPUs (AMD EPYC).", "r²SCAN relaxation (7 atoms, 578 k-points, 4 steps): 12 s on 16 vCPUs (AMD EPYC).", "r²SCAN single point with band energies (7 atoms, 338 k-points, bands at 154 k-points): 22 s on 4 vCPUs (AMD EPYC).", "r²SCAN single point with density of states (7 atoms, 108 k-points, 864-point k-mesh for the density of states): 20 s on 4 vCPUs (AMD EPYC).", "r²SCAN+SOC single point with density of states (7 atoms, 108 k-points, 864-point k-mesh for the density of states): 14 s on 16 vCPUs (AMD EPYC).", "Together these used 27 vCPU-minutes."]}}